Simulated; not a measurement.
{"formula": "Cs2BaCu2F7", "space_group": "I4/mmm", "property": "relaxed structure and formation energy", "method": {"name": "r²SCAN", "program": "dft", "known_error": "On oxides and halides in our tests, it missed measured formation enthalpies by 0.07 eV per atom and volumes by 1% on average. Its competing phases and elements may have used any of our builds. Put on one zero, their energies agreed within 0.13 meV per atom in nine of ten, but about one magnetic run in fifty ended in another state."}, "notes": ["A learned potential took the relaxation's first steps, and DFT finished it. No distortion of lower symmetry was looked for, except any that an order of spins or orbitals brings, so the crystal may be unstable against one.", "The hull is built from a list of measured and predicted phases of these elements, in the same method. Most of those were relaxed by a learned potential and then loosely by DFT, which in a few left the potential's cell as it was.", "In our tests the cohesive energies of 22 transition metals missed by 0.4 eV per atom on average, and a compound carries its elements' errors in proportion.", "A label such as F1 counts that element's sites, in the structure's order.", "The formation energy is relative to bcc Cs, bcc Ba, fcc Cu and F₂ molecules.", "Our list of phases has no other structure of this formula, so none was compared.", "Its gap is called direct or indirect in the zone of the magnetic cell, which is twice as large as the crystal's primitive cell and folds its bands.", "r²SCAN can choose the wrong magnetic order, or give one to a crystal that really has none."], "caution": "Some of these results are doubtful; see the notes after them.", "structure": {"cell": {"a": 4.305, "c": 22.132}, "sites": [["Cs", "4e", 0, 0, 0.1814], ["Ba", "2a", 0, 0, 0], ["Cu", "4e", 0, 0, 0.4089], ["F", "2b", 0, 0, 0.5], ["F", "4e", 0, 0, 0.3193], ["F", "8g", 0, 0.5, 0.0797]], "relaxed_in": "r²SCAN", "before_relaxation": {"source": "a calculated one from the Alexandria database", "space_group": "I4/mmm", "cell": {"a": 4.335, "c": 22.664}, "sites": [["Cs", "4e", 0, 0, 0.1821], ["Ba", "2a", 0, 0, 0], ["Cu", "4e", 0, 0, 0.4079], ["F", "2b", 0, 0, 0.5], ["F", "4e", 0, 0, 0.3177], ["F", "8g", 0, 0.5, 0.0805]]}}, "values": {"formation_energy_eV_per_atom": -2.716, "energy_above_hull_meV_per_atom": 57, "cohesive_energy_eV_per_atom": 4.16, "band_gap_eV": 0.24, "gap_is_direct": false, "least_direct_gap_eV": 0.36, "density_g_per_cm3": 5.37, "volume_Å3_per_atom": 17.09, "magnetic_order": "antiferromagnetic", "kind_of_order_is_decided_in_this_method": false, "net_moment_μB_per_formula_unit": 0.0, "dimensions_of_bonding": 3, "is_polar": false, "nearest_neighbours_Å": {"Cu–F": 1.98, "Ba–F": 2.78, "Cs–F": 3.04}, "neighbours": {"Cs": "9 F (4 at 3.04, 1 at 3.05 and 4 at 3.11 Å)", "Ba": "12 F (8 at 2.78 and 4 at 3.04 Å) [BaF₁₂ cuboctahedron]", "Cu": "6 F (1 at 1.98, 1 at 2.02 and 4 at 2.17 Å) [CuF₆ octahedron, angles 83 to 97°]", "F1": "2 Cu at 2.02 Å (180° apart) and 4 Ba at 3.04 Å", "F2": "1 Cu at 1.98 Å and 5 Cs (4 at 3.04 and 1 at 3.05 Å)", "F3": "2 Cu at 2.17 Å (167° apart), 2 Ba at 2.78 Å and 2 Cs at 3.11 Å"}, "shortest_distances_of_other_pairs_Å": {"Cs–Cu": 3.64, "Ba–Cu": 3.65}, "lowest_mixture_of_other_formulas": [{"formula": "Cs2CuF4", "space_group": "Cmce", "share_of_atoms": 0.583, "formation_energy_eV_per_atom": -2.546, "structure_is_by_analogy": true}, {"formula": "Ba2CuF6", "space_group": "Cmce", "share_of_atoms": 0.375, "formation_energy_eV_per_atom": -3.434, "structure_is_from": "the Materials Project"}, {"formula": "Cu", "share_of_atoms": 0.042}], "energy_above_that_mixture_meV_per_atom": 57}, "notes_on_the_results": {"notes": ["Through its 12 F, Ba shares faces with 4 Ba and 8 Cu, and corners with 4 Ba. Through its 6 F, Cu shares faces with 4 Ba, and corners with 5 Cu (Cu–F–Cu 167 to 180°). That count leaves out Cs.", "The magnetic order is undecided, since the lowest states are too close to rank with confidence.", "The gap depends on the order: in r²SCAN and on the same k-points, another state, with a net moment of 1.0 μB per formula unit, has no gap.", "In its magnetic order, a distortion strains the crystal by up to 0.6%, which is averaged out in the structure that is given.", "Without a U, the gap in r²SCAN of a compound with moments on an open d shell can be several times too narrow."]}, "run_times": {"relaxation_and_ground_state": ["The learned potential PET-MAD, first guess at the structure, which DFT may not use (12 atoms): 9 s on 4 vCPUs (Intel Xeon).", "r²SCAN single point, 7 runs: from 15 s (12 atoms, 128 k-points, light settings) to 60 s (24 atoms, 64 k-points, spin-polarised, light settings) on 4 vCPUs (Intel Xeon), summing to 3.8 min.", "r²SCAN single point, 12 runs (spin-polarised): from 8 s (24 atoms, 64 k-points, light settings) to 2.5 min (48 atoms, 128 k-points, light settings) on 16 vCPUs, summing to 7.1 min.", "r²SCAN relaxation, 3 runs (spin-polarised): from 7 s (12 atoms, 243 k-points, 5 steps) to 35 s (24 atoms, 288 k-points, 4 steps) on 16 vCPUs (AMD EPYC), summing to 50 s.", "r²SCAN single point with band energies, 2 runs (24 atoms, 288 k-points, spin-polarised): 2.2 min (bands at 131 k-points) and 2.5 min (bands at 45 k-points) on 16 vCPUs (Intel Xeon).", "Together these used 3.6 vCPU-hours."]}}